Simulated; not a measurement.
{"formula": "La2GaAl3", "space_group": "Pmm2", "property": "plasma frequency and Fermi velocity", "method": {"name": "r²SCAN", "program": "The DFT code and BoltzTraP2 26.3.1", "known_error": "In our tests on 28 metals, its plasma frequencies missed the measured ones by 13% in the median and were mostly too high, most of all in the magnets Fe and FeSn, at 1.7 and 2.6 times the measured."}, "notes": ["BoltzTraP2 interpolated the bands from 576 irreducible k-points. The sums over the Fermi surface are at 300 K, without spin–orbit coupling. The plasma frequency is Drude's, unscreened. All electrons are taken to have one mean free path λ, which isn't calculated. Correlations that make electrons heavier are left out."], "structure": {"cell": {"a": 4.408, "b": 4.498, "c": 7.637}, "sites": [["La", "1a", 0, 0, 0], ["La", "1c", 0.5, 0, 0.4923], ["Ga", "1b", 0, 0.5, 0.3294], ["Al", "1b", 0, 0.5, 0.6592], ["Al", "1d", 0.5, 0.5, 0.1658], ["Al", "1d", 0.5, 0.5, 0.8291]], "relaxed_in": "r²SCAN", "starting_structure": "a calculated one from the Alexandria database"}, "values": {"plasma_frequency_eV": 3.63, "rms_fermi_velocity_1e5_m_per_s": 4.98, "resistivity_times_mean_free_path_1e-16_ohm_m2": 19.3, "lowest_plasma_frequency_eV": 3.07, "highest_plasma_frequency_eV": 3.96, "resistivity_times_mean_free_path_along_best_axis_1e-16_ohm_m2": 16.2, "resistivity_times_mean_free_path_along_worst_axis_1e-16_ohm_m2": 25.1}, "ground_state": {"method": "r²SCAN", "program": "dft", "energy_above_hull_meV_per_atom": 15, "magnetic_order": "none"}, "notes_on_the_results": {"notes": ["The plasma frequency is 3.96 eV along a, 3.80 along c and 3.07 along b, with a root mean square of 3.63. On their own k-mesh, these sums have 0.51 states per eV and atom at the Fermi level.", "The resistivity times λ is 16.2 × 10⁻¹⁶ Ω m² along a, 18.6 along c and 25.1 along b, with a harmonic mean of 19.3."]}, "run_times": {"this_property": ["r²SCAN single point with band energies (6 atoms, 294 k-points, bands at 100 k-points): 16 s on 4 vCPUs (AMD EPYC).", "r²SCAN single point with band energies, 4 runs (6 atoms, 294 k-points): from 8 s (bands at 234 k-points) to 14 s (bands at 576 k-points) on 16 vCPUs (AMD EPYC), summing to 46 s.", "BoltzTraP2, band interpolation and Boltzmann transport, 3 runs (6 atoms, 4 bands): from 4 s (100 irreducible k-points) to 6 s (576 irreducible k-points) on 4 vCPUs (AMD EPYC), summing to 15 s.", "Together these used 14 vCPU-minutes."]}}